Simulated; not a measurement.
{"formula": "C13H9ClN2O2S", "space_group": "P-1", "property": "orbital make-up of the electronic states", "method": {"name": "r²SCAN+rVV10, with Löwdin's projections of the states", "program": "our DFT code", "known_error": "In our tests on 61 crystals, our DFT code and VASP agreed within 0.05 eV on a centre and 1 point on a share nine times in ten, but another choice of orbitals often changes a share by 10 to 60% of itself, and typically moves a centre by 0.1 eV, or by 0.3 for an early metal's d and 0.7 for a metal's p."}, "notes": ["Our DFT code projects the states on free atoms' orbitals, made orthogonal by Löwdin's method, and our own script averages over energy, so counts and shares are approximate.", "A shell's centre is the mean energy of the middle 80% of its filled states, over all its element's atoms, and its marks are the means around their 10% and 90% points. Its count includes its share of the bonds, so a formally empty shell has one too.", "Energies are from the valence-band top, and states are counted down to −12 eV. A shell may have gaps between its marks, so its centre is a mean and needn't be a level. Weight in a distant band can pull a mark far out, and the centre too.", "The shares of the highest filled and the lowest empty state are means over any states that are degenerate with them. Those within 0.3 eV can differ, since a flatter band nearby can outweigh that state.", "The rest of the states lies in shells that aren't named, such as most elements' outer s, or in no orbital, as between the atoms.", "The remaining notes are on the crystal's structure and ground state.", "In a crystal of molecules, the gap in r²SCAN+rVV10 was typically 35 to 45% narrower than by G₀W₀ in our tests."], "caution": "Some of these results are doubtful; see the notes after them.", "values": {"filled_shells": {"C 2p": {"electrons_per_atom": 2.8, "centre_eV": -4.93, "lower_mark_eV": -9.7, "upper_mark_eV": -1.1}, "H 1s": {"electrons_per_atom": 0.7, "centre_eV": -6.01, "lower_mark_eV": -9.9, "upper_mark_eV": -3.4}, "O 2p": {"electrons_per_atom": 4.8, "centre_eV": -3.85, "lower_mark_eV": -7.3, "upper_mark_eV": -1.8}, "N 2p": {"electrons_per_atom": 3.6, "centre_eV": -4.81, "lower_mark_eV": -10.0, "upper_mark_eV": -1.0}, "S 3p": {"electrons_per_atom": 1.6, "centre_eV": -7.59, "lower_mark_eV": -10.8, "upper_mark_eV": -4.5}, "Cl 3p": {"electrons_per_atom": 5.1, "centre_eV": -3.17, "lower_mark_eV": -6.4, "upper_mark_eV": -1.4}}, "shares_within_0.3_eV_of_the_valence_band_top_percent": {"C 2p": 65, "N 2p": 24, "Cl 3p": 6, "O 2p": 4, "the rest": 1}, "shares_within_0.3_eV_of_the_conduction_band_bottom_percent": {"C 2p": 74, "N 2p": 15, "O 2p": 4, "S 3p": 3, "the rest": 4}, "shares_of_the_highest_filled_state_percent": {"C 2p": 75, "N 2p": 20, "O 2p": 3, "the rest": 1}, "shares_of_the_lowest_empty_state_percent": {"C 2p": 75, "N 2p": 14, "O 2p": 5, "S 3p": 2, "the rest": 4}}, "structure": {"cell": {"a": 7.173, "b": 7.594, "c": 11.052, "alpha": 95.17, "beta": 99.03, "gamma": 96.93}, "sites": [["C", "2i", -0.0015, 0.371, 0.1503], ["C", "2i", 0.0417, 0.2133, 0.9581], ["C", "2i", 0.0725, 0.7419, 0.9566], ["C", "2i", 0.1914, 0.4427, 0.1729], ["C", "2i", 0.2324, 0.2863, 0.9824], ["C", "2i", 0.2562, 0.1312, 0.3894], ["C", "2i", 0.3091, 0.4006, 0.0883], ["C", "2i", 0.3362, 0.2172, 0.5045], ["C", "2i", 0.349, 0.7421, 0.5469], ["C", "2i", 0.3789, 0.1099, 0.3046], ["C", "2i", 0.4273, 0.8275, 0.6639], ["C", "2i", 0.4323, 0.6282, 0.3347], ["C", "2i", 0.4705, 0.7192, 0.4623], ["H", "2i", 0.0157, 0.8747, 0.1253], ["H", "2i", 0.094, 0.5952, 0.785], ["H", "2i", 0.1055, 0.0816, 0.3659], ["H", "2i", 0.1517, 0.5721, 0.336], ["H", "2i", 0.1981, 0.6935, 0.5245], ["H", "2i", 0.323, 0.2541, 0.9162], ["H", "2i", 0.3232, 0.0452, 0.2123], ["H", "2i", 0.3358, 0.8465, 0.7316], ["H", "2i", 0.4579, 0.4548, 0.1055], ["O", "2i", 0.0923, 0.3953, 0.6043], ["O", "2i", 0.1554, 0.115, 0.685], ["N", "2i", 0.2553, 0.5527, 0.2848], ["N", "2i", 0.4197, 0.3752, 0.722], ["S", "2i", 0.2279, 0.2714, 0.6329], ["Cl", "2i", 0.3127, 0.8287, 0.9852]], "relaxed_in": "r²SCAN+rVV10", "starting_structure": "a measured one from the Crystallography Open Database"}, "ground_state": {"method": "r²SCAN+rVV10", "program": "our DFT code", "energy_above_hull_meV_per_atom": 291, "magnetic_order": "none"}, "notes_on_the_results": {"notes": ["What a shell has below the lowest energy that is counted, as in the 2s bands of N, O and F, is left out, so its count can be short. That limit may run through a band here, so the marks and centres of S 3p may depend on it.", "The remaining notes are on the crystal's structure and ground state.", "Its volume ends 6% smaller than in the measured structure from which it began. The calculation leaves out thermal and zero-point expansion."]}, "run_times": {"this_property": ["Our DFT code, r²SCAN+rVV10 single point with density of states (56 atoms, 48 k-points, 320-point k-mesh for the density of states): 1.8 min on 16 vCPUs (AMD EPYC)."]}}